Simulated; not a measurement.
{"series": "On bare monoclinic ZrO₂(-111), one Zr atom takes one acnac after another", "what_changes": "their number", "about": "These values are gathered from the members' own records, and the series may have further members that aren't given here. A pair of members is compared in the methods that have both. The methods disagree on it if two put it in opposite orders, each by more than any stated margin, and it's otherwise too close to tell if one is within that margin. Signs are counted likewise. A percentage is null where the mean size is within the margin. Agreement between methods doesn't show that they're right.", "quantities": [{"quantity": "the energy to take up the last ligand from its acid, in eV", "methods_and_checks": ["A model of a step in thermal atomic layer etching. Materials and reagents are varied systematically, so this pair needn't be a known or workable etch. Each value is the energy of its equation's right side less the left, so a large positive one is a very unfavourable step. What isn't in square brackets is a gas. Each gas is the one written molecule, though some would condense or form dimers, as those of Al and Ga do strongly. Plane-wave PAW DFT, with no zero-point terms. Learned potentials proposed the structures, r²SCAN+rVV10 converged them, and any other method is a single point on those. RPBE has no dispersion term, so can put a state that dispersion binds, as it does a large adsorbed molecule, far too high. This sort missed our check against whether acetylacetone etches oxide powders continuously, a little or not at all, which tests only an order. Over 9 cases, the energy of an atom's whole removal from one flat face in r²SCAN+rVV10 put 7 of 20 like pairs (35%) in the measured order, where the mark was 75% and chance gives 50%. So these energies alone don't tell which oxides an acid etches. No other acid was tested. Split afterwards, 4 of 6 pairs of one valence were right, but only 3 of the other 14. The likely reason is that these energies lack the entropy of the gas that is used up, and so favour a metal that takes more ligands. With two or more ligands on the atom, one search alone can miss a far lower form. "], "members": [{"member": "1", "note": "[surface] + Hacnac → [Zr with 1 acnac, 1 H]. acnac is 4-iminopent-2-en-2-olate.", "r²SCAN+rVV10": -2.37, "HSE06-D3(BJ)": -2.46, "rev-vdW-DF2": -1.97, "RPBE": -0.4, "ωB97M-V": -2.55}, {"member": "2", "note": "[Zr with 1 acnac, 1 H] + Hacnac → [Zr with 2 acnac, 2 H]. With 2 acnac, 1 of the surface's own O has changed site. That state's energy includes this, on which the methods can differ much. acnac is 4-iminopent-2-en-2-olate. By a learned potential, the surface with 2 acnac on its Zr atom and 2 H on its O atoms is metastable by about 0.2 eV.", "r²SCAN+rVV10": -1.68, "HSE06-D3(BJ)": -1.8, "rev-vdW-DF2": -1.38, "ωB97M-V": -1.87}, {"member": "3", "note": "[Zr with 2 acnac, 2 H] + Hacnac → [Zr with 3 acnac, 3 H]. With 2 acnac, 1 of the surface's own O has changed site. That state's energy includes this, on which the methods can differ much. With 3 acnac, 1 proton lies under the surface, and no way there was calculated. So that state's energy isn't that of binding on top. acnac is 4-iminopent-2-en-2-olate. By a learned potential, the surface with 3 acnac on its Zr atom and 3 H on its O atoms is metastable by about 0.8 eV. Its own record lists a doubt.", "r²SCAN+rVV10": -0.58, "HSE06-D3(BJ)": -0.41, "rev-vdW-DF2": -0.41, "ωB97M-V": -0.6}]}]}